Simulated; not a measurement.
{"material": "amorphous La₀.₈Y₀.₂O₁.₅ on InGaSb₂", "family": "amorphous insulators on silicon, germanium and other cubic channels", "design": {"channel": "InGaSb2", "host": "La", "guest": "Y", "share": 0.2, "nitrogen": 0}, "what": "one cell of amorphous La₀.₈Y₀.₂O₁.₅", "formula": "La29Y7O54", "method": "Quenched from the melt with the learned potential PET-MAD, which also gave the vibrations, and relaxed with its cell in r²SCAN (our DFT code). The gap with vibrations is from one snapshot, so its difference from the gap at rest is noisy. A gap is at Γ. It passes over one filled level for every 20 anions, and up to as many empty ones that are spread over fewer than ten atoms. The optical permittivity is from r²SCAN in VASP.", "check_against_measurements": {"summary": "This method failed its check, against internal photoemission from one group on 12 channels and photoemission from seven groups on silicon. Between channels, a change in the insulator's conduction edge over the channel's valence edge was 0.68 eV off (root mean square), where 0.5 was allowed and predicting no change gives 0.70. A change of insulator was 0.69 eV off for electrons, against 0.64, and 0.87 for holes, against 0.92. Without silica, both were about twice as far off as predicting no change. Against internal photoemission, the conduction edges of insulators other than silica lay 0.5 eV too low on silicon, on average, and 0.5 eV too high on germanium. Barriers for holes were 0.7 eV too high on average, and Al₂O₃'s and HfO₂'s on silicon 0.9 to 2.3 eV too high. Nine of the alloy channels weren't compared, SiGe among them. The channel's gap, which the barrier for electrons subtracts, is unchecked, as are the density, the permittivity and the bonds.", "properties": {}}, "caveats": ["By our own rule, a cell is partly crystallised if its cations' strongest Bragg peak is over half a perfect crystal's. Glassy ones have 0.15 to 0.4 of it, and some lie between.", "The hybrid's gaps of these glasses can miss those of real films by about 2 eV either way. Silica's is 9.9 eV against a measured 8.9 (Afanas'ev and Stesmans, 2000)."], "quench_ps": 14.7, "partly_crystallised": true, "density_g_cm3": 6.241, "optical_permittivity_zz": 4.276, "gap_ev": {"r2scan": 4.04, "hse06": 5.061, "dielectric_dependent_pbe0": 5.664, "dielectric_dependent_pbe0_with_vibrations": 5.159}, "cations": {"La": {"anions_around": 6.586, "median_bond_angstrom": 2.468}, "Y": {"anions_around": 6.0, "median_bond_angstrom": 2.293}}, "largest_force_left_ev_angstrom": 0.049, "structure_from_learned_potential": {"lattice_angstrom": [[11.327, 0.0, 0.0], [0.0, 11.327, 0.0], [0.0, 0.0, 11.327]], "sites_fractional": [["La", 0.6252, 0.2196, 0.0697], ["La", 0.9369, 0.2255, 0.9335], ["La", 0.964, 0.7106, 0.632], ["O", 0.4381, 0.3657, 0.4581], ["O", 0.1357, 0.8653, 0.2283], ["O", 0.2221, 0.5129, 0.5669], ["O", 0.4865, 0.8873, 0.1852], ["O", 0.2462, 0.5281, 0.9057], ["La", 0.451, 0.4574, 0.2548], ["O", 0.6527, 0.4806, 0.3385], ["La", 0.6075, 0.7408, 0.7225], ["O", 0.1158, 0.3028, 0.2629], ["O", 0.4655, 0.1933, 0.9352], ["O", 0.9013, 0.8446, 0.002], ["La", 0.0797, 0.4475, 0.4139], ["O", 0.8052, 0.7207, 0.781], ["O", 0.5922, 0.8999, 0.4566], ["O", 0.9175, 0.5418, 0.3452], ["O", 0.8622, 0.1412, 0.7447], ["La", 0.2667, 0.1555, 0.8554], ["O", 0.9525, 0.4616, 0.8725], ["O", 0.9739, 0.104, 0.4834], ["La", 0.6085, 0.7137, 0.3762], ["Y", 0.2669, 0.687, 0.4813], ["La", 0.4743, 0.0189, 0.3347], ["O", 0.7259, 0.1406, 0.5393], ["O", 0.5441, 0.5404, 0.8204], ["La", 0.1395, 0.9692, 0.4045], ["O", 0.1335, 0.2992, 0.9287], ["La", 0.8164, 0.941, 0.8362], ["O", 0.2621, 0.0805, 0.053], ["Y", 0.5899, 0.6512, 0.0325], ["O", 0.9342, 0.0803, 0.0868], ["La", 0.4495, 0.4951, 0.6148], ["O", 0.9402, 0.475, 0.5991], ["O", 0.4769, 0.2168, 0.235], ["La", 0.2868, 0.7223, 0.8481], ["O", 0.0818, 0.6993, 0.8051], ["O", 0.3531, 0.9602, 0.8083], ["Y", 0.8851, 0.2626, 0.5813], ["O", 0.3105, 0.3811, 0.1151], ["La", 0.0961, 0.9447, 0.0383], ["O", 0.9257, 0.9108, 0.6563], ["O", 0.702, 0.7182, 0.1868], ["O", 0.2814, 0.1142, 0.3606], ["La", 0.4582, 0.96, 0.9844], ["La", 0.7484, 0.464, 0.8084], ["O", 0.8979, 0.9287, 0.3107], ["O", 0.1706, 0.6028, 0.317], ["O", 0.0867, 0.2607, 0.6458], ["La", 0.1222, 0.4413, 0.7528], ["Y", 0.9315, 0.6614, 0.9374], ["O", 0.2735, 0.8244, 0.0163], ["La", 0.416, 0.4161, 0.9365], ["O", 0.5223, 0.7781, 0.9079], ["Y", 0.7801, 0.5133, 0.4878], ["O", 0.3443, 0.3347, 0.7335], ["La", 0.6326, 0.1661, 0.723], ["O", 0.9024, 0.3298, 0.1161], ["O", 0.4218, 0.6074, 0.1074], ["O", 0.3282, 0.8715, 0.4179], ["O", 0.3847, 0.7205, 0.6483], ["La", 0.7957, 0.4925, 0.1737], ["La", 0.768, 0.9295, 0.1491], ["Y", 0.2803, 0.208, 0.1904], ["O", 0.4213, 0.6307, 0.3744], ["La", 0.2958, 0.2352, 0.5406], ["O", 0.7615, 0.5754, 0.9831], ["La", 0.4095, 0.9399, 0.6161], ["La", 0.7976, 0.9562, 0.4929], ["O", 0.9875, 0.6059, 0.1125], ["O", 0.5876, 0.4275, 0.0889], ["La", 0.6281, 0.265, 0.4141], ["O", 0.6739, 0.0196, 0.9868], ["O", 0.8141, 0.7232, 0.4766], ["O", 0.4738, 0.132, 0.56], ["O", 0.7206, 0.2832, 0.8879], ["O", 0.0918, 0.7779, 0.4831], ["La", 0.3151, 0.7532, 0.2039], ["O", 0.6422, 0.9521, 0.7182], ["O", 0.7102, 0.1219, 0.2551], ["O", 0.0729, 0.056, 0.8608], ["La", 0.1143, 0.4435, 0.0796], ["La", 0.9825, 0.7279, 0.2933], ["La", 0.9225, 0.1816, 0.2679], ["O", 0.8408, 0.3227, 0.403], ["O", 0.6979, 0.361, 0.6198], ["O", 0.6189, 0.6033, 0.569], ["O", 0.2257, 0.0428, 0.603], ["Y", 0.0457, 0.0627, 0.6728]]}, "structure_after_r2scan": {"lattice_angstrom": [[10.637, -0.071, 0.127], [-0.071, 12.192, 0.014], [0.127, 0.014, 11.315]], "sites_fractional": [["La", 0.6293, 0.2272, 0.0877], ["La", 0.9357, 0.2166, 0.9487], ["La", 0.9682, 0.7188, 0.6277], ["O", 0.3946, 0.3569, 0.4487], ["O", 0.1221, 0.8411, 0.2103], ["O", 0.2375, 0.5442, 0.5835], ["O", 0.5243, 0.8656, 0.1555], ["O", 0.2315, 0.5147, 0.921], ["La", 0.4374, 0.4723, 0.2686], ["O", 0.6438, 0.4655, 0.3464], ["La", 0.6056, 0.7233, 0.7129], ["O", 0.1321, 0.3054, 0.3067], ["O", 0.4602, 0.2381, 0.9568], ["O", 0.8956, 0.8503, 0.9953], ["La", 0.1069, 0.4683, 0.4151], ["O", 0.811, 0.6811, 0.7706], ["O", 0.588, 0.9108, 0.4313], ["O", 0.9228, 0.5224, 0.3415], ["O", 0.8499, 0.1313, 0.7572], ["La", 0.2782, 0.1829, 0.8551], ["O", 0.9656, 0.42, 0.8906], ["O", 0.9682, 0.1154, 0.4918], ["La", 0.6263, 0.7287, 0.3839], ["Y", 0.2969, 0.7061, 0.4969], ["La", 0.4517, 0.0074, 0.2997], ["O", 0.6963, 0.156, 0.5662], ["O", 0.4882, 0.5755, 0.8012], ["La", 0.1159, 0.9408, 0.3974], ["O", 0.1425, 0.2632, 0.0066], ["La", 0.7895, 0.9383, 0.8337], ["O", 0.2969, 0.0612, 0.0498], ["Y", 0.6104, 0.7065, 0.0533], ["O", 0.948, 0.0739, 0.1156], ["La", 0.4545, 0.4611, 0.6178], ["O", 0.9321, 0.4596, 0.6206], ["O", 0.4668, 0.2015, 0.2345], ["La", 0.2927, 0.6886, 0.8464], ["O", 0.0806, 0.6774, 0.8048], ["O", 0.4381, 0.0613, 0.7836], ["Y", 0.8792, 0.2612, 0.5953], ["O", 0.3156, 0.3908, 0.1266], ["La", 0.1106, 0.9514, 0.0361], ["O", 0.9334, 0.9094, 0.6516], ["O", 0.7387, 0.7057, 0.2078], ["O", 0.2273, 0.0885, 0.3098], ["La", 0.4659, 0.9595, 0.9679], ["La", 0.7749, 0.4684, 0.8098], ["O", 0.8867, 0.9051, 0.3349], ["O", 0.1937, 0.574, 0.2707], ["O", 0.0896, 0.2527, 0.6649], ["La", 0.1268, 0.4387, 0.7472], ["Y", 0.9246, 0.6798, 0.9413], ["O", 0.2872, 0.8251, 0.9863], ["La", 0.4379, 0.4381, 0.9548], ["O", 0.6017, 0.8163, 0.9037], ["Y", 0.7741, 0.5002, 0.4886], ["O", 0.3429, 0.35, 0.7562], ["La", 0.6216, 0.1886, 0.7647], ["O", 0.8593, 0.3078, 0.1312], ["O", 0.4372, 0.6186, 0.0836], ["O", 0.323, 0.8681, 0.3947], ["O", 0.3791, 0.7746, 0.6587], ["La", 0.7822, 0.4863, 0.1695], ["La", 0.7808, 0.952, 0.1665], ["Y", 0.2757, 0.2137, 0.1607], ["O", 0.4271, 0.6524, 0.3565], ["La", 0.2502, 0.2052, 0.4785], ["O", 0.7432, 0.5829, 0.9823], ["La", 0.4314, 0.964, 0.6032], ["La", 0.7766, 0.9856, 0.5068], ["O", 0.9812, 0.6045, 0.1023], ["O", 0.5862, 0.4125, 0.113], ["La", 0.6043, 0.2517, 0.4128], ["O", 0.6774, 0.0511, 0.9759], ["O", 0.8208, 0.6887, 0.4775], ["O", 0.4441, 0.1185, 0.4767], ["O", 0.7224, 0.301, 0.8946], ["O", 0.1017, 0.7443, 0.4609], ["La", 0.3094, 0.7407, 0.1942], ["O", 0.6509, 0.9199, 0.6786], ["O", 0.712, 0.1095, 0.2776], ["O", 0.0849, 0.0634, 0.8662], ["La", 0.1155, 0.452, 0.0841], ["La", 0.9622, 0.7094, 0.2851], ["La", 0.9361, 0.1988, 0.2866], ["O", 0.8308, 0.3159, 0.4229], ["O", 0.6675, 0.371, 0.6442], ["O", 0.5984, 0.5994, 0.5576], ["O", 0.2166, 0.0302, 0.5823], ["Y", 0.0433, 0.0626, 0.6795]]}, "run_times": ["r²SCAN and HSE06 on the channel's crystal in our DFT code (8 atoms): 296 s on 16 vCPUs (Intel Xeon).", "melt, quench and vibrations of the glass with PET-MAD, 6 runs (90 atoms): 1,531 to 1,682 s each on 4 vCPUs (AMD EPYC).", "r²SCAN relaxation of the glass in our DFT code, 6 runs (90 atoms): 115 to 492 s each on 16 vCPUs (AMD EPYC).", "levels of the glass in our DFT code, once with HSE06 and twice with dielectric-dependent PBE0, 6 runs (90 atoms): 257 to 524 s each on 16 vCPUs (AMD EPYC, Intel Xeon).", "melt and quench of the insulator on the channel with PET-MAD, 10 runs (250 atoms): 703 to 1,410 s each on 16 vCPUs (AMD EPYC, Intel Xeon).", "r²SCAN relaxation of the stack in our DFT code, 10 runs (250 atoms): 573 to 1,203 s each on 16 vCPUs (AMD EPYC, Intel Xeon)."]}